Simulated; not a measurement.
{"formula": "Co2ZnGa", "space_group": "P4/mmm", "property": "magnetic ordering temperature, exchange couplings and magnons", "method": {"name": "r²SCAN linear response, with a classical Monte Carlo", "program": "The DFT code and UppASD 6.0.2"}, "notes": ["The spins are turned slightly, with all the electrons free to relax, and the energy is mapped on E = −Σ J e·e over pairs of unit vectors, so a positive J favours parallel spins.", "The response is on a k-mesh of 2,000 points, with 52 empty bands and a smearing of 0.1 eV.", "The Curie–Weiss temperature is much rougher than an ordering temperature, and can have the wrong sign where couplings compete.", "A coupling's neighbours are the number of such pairs that an atom of its first site has, on average.", "The remaining notes are on the crystal's structure and ground state.", "r²SCAN puts the magnetic metals Cr, Fe and Co too low in energy beside many of their compounds, so one that has been made can seem unstable, most of all where that element is among its competing phases.", "r²SCAN can give a metal moments that are too large, or that the real one lacks, and can choose the wrong order."], "caution": "Some of these results are doubtful; see the notes after them.", "values": {"neel_temperature_K": 339, "mean_field_temperature_K": 505, "curie_weiss_temperature_K": -730, "model_keeps_the_order": true, "magnon_bandwidth_meV": 450, "fastest_magnon_speed_km_per_s": 150, "slowest_magnon_speed_km_per_s": 57, "mean_spins_with_what_they_induce_μB": {"Co": 0.99}, "chief_couplings": [{"pair": "Co–Co", "distance_Å": 2.8, "neighbours": 4, "spins": "opposed", "J_meV": -21.8}, {"pair": "Co–Co", "distance_Å": 2.99, "neighbours": 2, "spins": "parallel", "J_meV": 15.8}, {"pair": "Co–Co", "distance_Å": 3.97, "neighbours": 2, "spins": "parallel", "J_meV": -9.7}, {"pair": "Co–Co", "distance_Å": 3.97, "neighbours": 2, "spins": "parallel", "J_meV": -2.3}, {"pair": "Co–Co", "distance_Å": 4.1, "neighbours": 8, "spins": "opposed", "J_meV": -5.9}, {"pair": "Co–Co", "distance_Å": 5.61, "neighbours": 4, "spins": "parallel", "J_meV": -13.8}, {"pair": "Co–Co", "distance_Å": 5.98, "neighbours": 2, "spins": "parallel", "J_meV": 2.9}, {"pair": "Co–Co", "distance_Å": 6.27, "neighbours": 8, "spins": "opposed", "J_meV": -1.9}]}, "structure": {"cell": {"a": 3.966, "c": 2.992}, "sites": [["Co", "2e", 0, 0.5, 0.5], ["Zn", "1a", 0, 0, 0], ["Ga", "1c", 0.5, 0.5, 0]], "relaxed_in": "r²SCAN", "starting_structure": "a calculated one from the Open Quantum Materials Database"}, "ground_state": {"method": "r²SCAN", "program": "dft", "energy_above_hull_meV_per_atom": 57, "magnetic_order": "antiferromagnetic"}, "notes_on_the_results": {"notes": ["In this calculation it is a metal.", "All of one atom's couplings add up to: Co +130 meV. In such a sum each counts as positive where it favours this order. The model fades them out between 7 and 14 Å, and each sum is of the faded ones, though the chief couplings are given whole. In the model, parallel spins lie 160 meV per spin above this order, with the structure held.", "In the model this order is stable against every small turn, so no spiral, canting or other order lies lower.", "Moments this small change their size as they turn, which the model leaves out, so the temperatures may be wrong by a factor of two or more. Couplings that oppose this order cancel 41% of those that favour it. The Monte Carlo's figure is sensitive to errors in that share.", "The magnons are from linear spin-wave theory without anisotropy. The higher magnons would be broadened by the electrons' spin flips. The model holds these small moments at a fixed size, so its magnons may be far off.", "The remaining notes are on the crystal's structure and ground state.", "Another structure of this formula, one from the Materials Project in space group I4/mmm, lies 8 meV per atom below the crystal."]}, "run_times": {"this_property": ["r²SCAN single point (4 atoms, 300 k-points, spin-polarised, light settings): 9 s on 4 vCPUs (Intel Xeon).", "r²SCAN single point with exchange couplings (4 atoms, 2,000 k-points, spin-polarised): 8.7 min on 16 vCPUs (Intel Xeon).", "UppASD, classical Heisenberg Monte Carlo temperature scan with the model's ground state and spin waves (2 spins and 476 couplings per cell, supercells of some thousands of spins): 28 s on 16 vCPUs (AMD EPYC).", "Together these used 2.4 vCPU-hours."]}}